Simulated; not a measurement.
{"series": "on α-cristobalite SiO₂(101) with 4.9 single silanols per nm²: a precursor of Si binds at O–H and loses Cl as HCl, helped by one H₂O from the gas, which passes the proton on", "what_changes": "the rest of the precursor", "about": "These values are gathered from the members' own records, and the series may have further members that aren't given here. A pair of members is compared in the methods that have both. The methods disagree on it if two put it in opposite orders, each by more than any stated margin, and it's otherwise too close to tell if one is within that margin. Signs are counted likewise. A percentage is null where the mean size is within the margin. Agreement between methods doesn't show that they're right.", "quantities": [{"quantity": "the barrier from the lowest earlier minimum on the surface to the saddle, in eV", "methods_and_checks": ["Plane-wave PAW DFT on slabs in VASP 6.6.1, with no zero-point terms. A learned potential proposed the structures, r²SCAN+rVV10 converged them, and any other method is a single point on those. This sort of step missed our check against measurements. Against 4 measured apparent activation energies, of silanes with silica's OH and of water with Al–CH₃, with zero-point terms added, r²SCAN+rVV10 was off by 0.27 eV on average (31% of their mean size), and too low in 2. On the same structures the error was 0.26 eV (30%) in HSE06-D3(BJ), 0.28 eV (33%) in rev-vdW-DF2, 0.48 eV (56%) in RPBE. Of 5 differences over 0.3 eV between those cases, r²SCAN+rVV10 had the right sign in 3, and was off by 0.45 eV (55%) on average. One reference was measured in supercritical CO₂, and one is our slope through two measured rates. No barrier of a metal precursor, or on a nitride, was checked. As a rough test of energies, one molecule's ligand exchanges in r²SCAN+rVV10 released this share of a whole cycle's measured heat, which includes the film's condensation: 72% for Al₂O₃. These checks, and any counts of repeated searches, are from calculations in our DFT code, another code. On our DFT code's structures for 81 cases, VASP's barriers and energies differed from that code's by a mean 0.016 eV in r²SCAN+rVV10 (1.4% of their mean size), by 0.009 eV or less in HSE06-D3(BJ) and RPBE (under 1%), and by 0.031 eV in rev-vdW-DF2 (3%). In the 38 quickest of 64 cases that were repeated whole, r²SCAN+rVV10's values differed by a median 0.013 eV (1%). But three of those searches ended with another path or site, and had values up to fourfold, or 1.5 eV, apart. RPBE has no dispersion term, so can put a state that dispersion binds, as it does a large adsorbed molecule, far too high. The methods' agreement is therefore also counted without it. A value “on a cluster” is a hybrid's on the slab, corrected to the named method on a cluster that is cut from it, and so isn't independent of that hybrid's."], "members": [{"member": "SiCl₄", "note": "Its own record lists a doubt.", "r²SCAN+rVV10": 0.77, "CCSD(T) on a cluster": 0.88, "HSE06-D3(BJ)": 0.81, "rev-vdW-DF2": 0.76, "RPBE": 1.12, "ωB97M-V on a cluster": 0.79}, {"member": "SiMeCl₃", "note": "Its value was withheld."}, {"member": "Si₂Cl₆", "r²SCAN+rVV10": 0.53, "HSE06-D3(BJ)": 0.57, "rev-vdW-DF2": 0.53, "RPBE": 0.67, "ωB97M-V on a cluster": 0.54}], "agreement": {"margin": 0.03, "all methods but CCSD(T) on a cluster and RPBE and ωB97M-V on a cluster": {"on_each_member's_sign": {"agree": 2, "disagree": 0}, "on_each_pair's_order": {"agree": 1, "disagree": 0}}, "all methods": {"on_each_member's_sign": {"agree": 2, "disagree": 0}, "on_each_pair's_order": {"agree": 1, "disagree": 0}}, "HSE06-D3(BJ) against r²SCAN+rVV10": {"on_each_member's_sign": {"agree": 2, "disagree": 0}, "on_each_pair's_order": {"agree": 1, "disagree": 0}, "mean_difference": 0.04, "mean_absolute_difference_as_percent_of_the_mean_size": 6.2, "mean_absolute_difference_in_changes_between_members_as_percent_of_their_mean_size": 0.0}, "rev-vdW-DF2 against r²SCAN+rVV10": {"on_each_member's_sign": {"agree": 2, "disagree": 0}, "on_each_pair's_order": {"agree": 1, "disagree": 0}, "mean_difference": -0.005, "mean_absolute_difference_as_percent_of_the_mean_size": 0.8, "mean_absolute_difference_in_changes_between_members_as_percent_of_their_mean_size": 4.2}, "RPBE against r²SCAN+rVV10": {"on_each_member's_sign": {"agree": 2, "disagree": 0}, "on_each_pair's_order": {"agree": 1, "disagree": 0}, "mean_difference": 0.245, "mean_absolute_difference_as_percent_of_the_mean_size": 37.7, "mean_absolute_difference_in_changes_between_members_as_percent_of_their_mean_size": 87.5}, "ωB97M-V on a cluster against r²SCAN+rVV10": {"on_each_member's_sign": {"agree": 2, "disagree": 0}, "on_each_pair's_order": {"agree": 1, "disagree": 0}, "mean_difference": 0.015, "mean_absolute_difference_as_percent_of_the_mean_size": 2.3, "mean_absolute_difference_in_changes_between_members_as_percent_of_their_mean_size": 4.2}}}, {"quantity": "the saddle's energy from the gas, in eV", "methods_and_checks": ["Plane-wave PAW DFT on slabs in VASP 6.6.1, with no zero-point terms. A learned potential proposed the structures, r²SCAN+rVV10 converged them, and any other method is a single point on those. This sort of step missed our check against measurements. Against 4 measured apparent activation energies, of silanes with silica's OH and of water with Al–CH₃, with zero-point terms added, r²SCAN+rVV10 was off by 0.27 eV on average (31% of their mean size), and too low in 2. On the same structures the error was 0.26 eV (30%) in HSE06-D3(BJ), 0.28 eV (33%) in rev-vdW-DF2, 0.48 eV (56%) in RPBE. Of 5 differences over 0.3 eV between those cases, r²SCAN+rVV10 had the right sign in 3, and was off by 0.45 eV (55%) on average. One reference was measured in supercritical CO₂, and one is our slope through two measured rates. No barrier of a metal precursor, or on a nitride, was checked. As a rough test of energies, one molecule's ligand exchanges in r²SCAN+rVV10 released this share of a whole cycle's measured heat, which includes the film's condensation: 72% for Al₂O₃. These checks, and any counts of repeated searches, are from calculations in our DFT code, another code. On our DFT code's structures for 81 cases, VASP's barriers and energies differed from that code's by a mean 0.016 eV in r²SCAN+rVV10 (1.4% of their mean size), by 0.009 eV or less in HSE06-D3(BJ) and RPBE (under 1%), and by 0.031 eV in rev-vdW-DF2 (3%). In the 38 quickest of 64 cases that were repeated whole, r²SCAN+rVV10's values differed by a median 0.013 eV (1%). But three of those searches ended with another path or site, and had values up to fourfold, or 1.5 eV, apart. RPBE has no dispersion term, so can put a state that dispersion binds, as it does a large adsorbed molecule, far too high. The methods' agreement is therefore also counted without it. A value “on a cluster” is a hybrid's on the slab, corrected to the named method on a cluster that is cut from it, and so isn't independent of that hybrid's."], "members": [{"member": "SiCl₄", "note": "Its own record lists a doubt.", "r²SCAN+rVV10": -0.43, "CCSD(T) on a cluster": -0.3, "HSE06-D3(BJ)": -0.42, "rev-vdW-DF2": -0.33, "RPBE": 1.0, "ωB97M-V on a cluster": -0.41}, {"member": "SiMeCl₃", "note": "Its value was withheld."}, {"member": "Si₂Cl₆", "r²SCAN+rVV10": -0.88, "HSE06-D3(BJ)": -0.89, "rev-vdW-DF2": -0.74, "RPBE": 0.82, "ωB97M-V on a cluster": -0.89}], "agreement": {"margin": 0.03, "all methods but CCSD(T) on a cluster and RPBE and ωB97M-V on a cluster": {"on_each_member's_sign": {"agree": 2, "disagree": 0}, "on_each_pair's_order": {"agree": 1, "disagree": 0}}, "all methods": {"on_each_member's_sign": {"agree": 0, "disagree": 2}, "on_each_pair's_order": {"agree": 1, "disagree": 0}}, "HSE06-D3(BJ) against r²SCAN+rVV10": {"on_each_member's_sign": {"agree": 2, "disagree": 0}, "on_each_pair's_order": {"agree": 1, "disagree": 0}, "mean_difference": 0.0, "mean_absolute_difference_as_percent_of_the_mean_size": 1.5, "mean_absolute_difference_in_changes_between_members_as_percent_of_their_mean_size": 4.4}, "rev-vdW-DF2 against r²SCAN+rVV10": {"on_each_member's_sign": {"agree": 2, "disagree": 0}, "on_each_pair's_order": {"agree": 1, "disagree": 0}, "mean_difference": 0.12, "mean_absolute_difference_as_percent_of_the_mean_size": 18.3, "mean_absolute_difference_in_changes_between_members_as_percent_of_their_mean_size": 8.9}, "RPBE against r²SCAN+rVV10": {"on_each_member's_sign": {"agree": 0, "disagree": 2}, "on_each_pair's_order": {"agree": 1, "disagree": 0}, "mean_difference": 1.56, "mean_absolute_difference_as_percent_of_the_mean_size": 238.9, "mean_absolute_difference_in_changes_between_members_as_percent_of_their_mean_size": 60.0}, "ωB97M-V on a cluster against r²SCAN+rVV10": {"on_each_member's_sign": {"agree": 2, "disagree": 0}, "on_each_pair's_order": {"agree": 1, "disagree": 0}, "mean_difference": 0.005, "mean_absolute_difference_as_percent_of_the_mean_size": 2.3, "mean_absolute_difference_in_changes_between_members_as_percent_of_their_mean_size": 6.7}}}, {"quantity": "the adsorption energy, in eV", "methods_and_checks": ["Plane-wave PAW DFT on slabs in VASP 6.6.1, with no zero-point terms. A learned potential proposed the structures, r²SCAN+rVV10 converged them, and any other method is a single point on those. This sort of step missed our check against measurements. Against 4 measured apparent activation energies, of silanes with silica's OH and of water with Al–CH₃, with zero-point terms added, r²SCAN+rVV10 was off by 0.27 eV on average (31% of their mean size), and too low in 2. On the same structures the error was 0.26 eV (30%) in HSE06-D3(BJ), 0.28 eV (33%) in rev-vdW-DF2, 0.48 eV (56%) in RPBE. Of 5 differences over 0.3 eV between those cases, r²SCAN+rVV10 had the right sign in 3, and was off by 0.45 eV (55%) on average. One reference was measured in supercritical CO₂, and one is our slope through two measured rates. No barrier of a metal precursor, or on a nitride, was checked. As a rough test of energies, one molecule's ligand exchanges in r²SCAN+rVV10 released this share of a whole cycle's measured heat, which includes the film's condensation: 72% for Al₂O₃. These checks, and any counts of repeated searches, are from calculations in our DFT code, another code. On our DFT code's structures for 81 cases, VASP's barriers and energies differed from that code's by a mean 0.016 eV in r²SCAN+rVV10 (1.4% of their mean size), by 0.009 eV or less in HSE06-D3(BJ) and RPBE (under 1%), and by 0.031 eV in rev-vdW-DF2 (3%). In the 38 quickest of 64 cases that were repeated whole, r²SCAN+rVV10's values differed by a median 0.013 eV (1%). But three of those searches ended with another path or site, and had values up to fourfold, or 1.5 eV, apart. RPBE has no dispersion term, so can put a state that dispersion binds, as it does a large adsorbed molecule, far too high. The methods' agreement is therefore also counted without it. A value “on a cluster” is a hybrid's on the slab, corrected to the named method on a cluster that is cut from it, and so isn't independent of that hybrid's."], "members": [{"member": "SiCl₄", "note": "Its own record lists a doubt.", "r²SCAN+rVV10": -1.21, "CCSD(T) on a cluster": -1.17, "HSE06-D3(BJ)": -1.23, "rev-vdW-DF2": -1.1, "RPBE": -0.12, "ωB97M-V on a cluster": -1.19}, {"member": "SiMeCl₃", "note": "Its own record lists a doubt.", "r²SCAN+rVV10": -1.28, "CCSD(T) on a cluster": -1.27, "HSE06-D3(BJ)": -1.31, "rev-vdW-DF2": -1.19, "RPBE": -0.24, "ωB97M-V on a cluster": -1.28}, {"member": "Si₂Cl₆", "r²SCAN+rVV10": -1.42, "HSE06-D3(BJ)": -1.46, "rev-vdW-DF2": -1.27, "RPBE": 0.14, "ωB97M-V on a cluster": -1.43}], "agreement": {"margin": 0.03, "all methods but CCSD(T) on a cluster and RPBE and ωB97M-V on a cluster": {"on_each_member's_sign": {"agree": 3, "disagree": 0}, "on_each_pair's_order": {"agree": 3, "disagree": 0}}, "all methods": {"on_each_member's_sign": {"agree": 2, "disagree": 1}, "on_each_pair's_order": {"agree": 1, "disagree": 2}}, "HSE06-D3(BJ) against r²SCAN+rVV10": {"on_each_member's_sign": {"agree": 3, "disagree": 0}, "on_each_pair's_order": {"agree": 3, "disagree": 0}, "mean_difference": -0.03, "mean_absolute_difference_as_percent_of_the_mean_size": 2.3, "mean_absolute_difference_in_changes_between_members_as_percent_of_their_mean_size": 9.5}, "rev-vdW-DF2 against r²SCAN+rVV10": {"on_each_member's_sign": {"agree": 3, "disagree": 0}, "on_each_pair's_order": {"agree": 3, "disagree": 0}, "mean_difference": 0.117, "mean_absolute_difference_as_percent_of_the_mean_size": 9.0, "mean_absolute_difference_in_changes_between_members_as_percent_of_their_mean_size": 28.6}, "RPBE against r²SCAN+rVV10": {"on_each_member's_sign": {"agree": 2, "disagree": 1}, "on_each_pair's_order": {"agree": 1, "disagree": 2}, "mean_difference": 1.23, "mean_absolute_difference_as_percent_of_the_mean_size": 94.4, "mean_absolute_difference_in_changes_between_members_as_percent_of_their_mean_size": 247.6}, "ωB97M-V on a cluster against r²SCAN+rVV10": {"on_each_member's_sign": {"agree": 3, "disagree": 0}, "on_each_pair's_order": {"agree": 3, "disagree": 0}, "mean_difference": 0.00333, "mean_absolute_difference_as_percent_of_the_mean_size": 0.8, "mean_absolute_difference_in_changes_between_members_as_percent_of_their_mean_size": 14.3}, "CCSD(T) on a cluster against r²SCAN+rVV10": {"on_each_member's_sign": {"agree": 2, "disagree": 0}, "on_each_pair's_order": {"agree": 1, "disagree": 0}, "mean_difference": 0.025, "mean_absolute_difference_as_percent_of_the_mean_size": 2.0, "mean_absolute_difference_in_changes_between_members_as_percent_of_their_mean_size": 42.9}}}, {"quantity": "the reaction energy, in eV", "methods_and_checks": ["Plane-wave PAW DFT on slabs in VASP 6.6.1, with no zero-point terms. A learned potential proposed the structures, r²SCAN+rVV10 converged them, and any other method is a single point on those. This sort of step missed our check against measurements. Against 4 measured apparent activation energies, of silanes with silica's OH and of water with Al–CH₃, with zero-point terms added, r²SCAN+rVV10 was off by 0.27 eV on average (31% of their mean size), and too low in 2. On the same structures the error was 0.26 eV (30%) in HSE06-D3(BJ), 0.28 eV (33%) in rev-vdW-DF2, 0.48 eV (56%) in RPBE. Of 5 differences over 0.3 eV between those cases, r²SCAN+rVV10 had the right sign in 3, and was off by 0.45 eV (55%) on average. One reference was measured in supercritical CO₂, and one is our slope through two measured rates. No barrier of a metal precursor, or on a nitride, was checked. As a rough test of energies, one molecule's ligand exchanges in r²SCAN+rVV10 released this share of a whole cycle's measured heat, which includes the film's condensation: 72% for Al₂O₃. These checks, and any counts of repeated searches, are from calculations in our DFT code, another code. On our DFT code's structures for 81 cases, VASP's barriers and energies differed from that code's by a mean 0.016 eV in r²SCAN+rVV10 (1.4% of their mean size), by 0.009 eV or less in HSE06-D3(BJ) and RPBE (under 1%), and by 0.031 eV in rev-vdW-DF2 (3%). In the 38 quickest of 64 cases that were repeated whole, r²SCAN+rVV10's values differed by a median 0.013 eV (1%). But three of those searches ended with another path or site, and had values up to fourfold, or 1.5 eV, apart. RPBE has no dispersion term, so can put a state that dispersion binds, as it does a large adsorbed molecule, far too high. The methods' agreement is therefore also counted without it. A value “on a cluster” is a hybrid's on the slab, corrected to the named method on a cluster that is cut from it, and so isn't independent of that hybrid's."], "members": [{"member": "SiCl₄", "note": "Its own record lists a doubt.", "r²SCAN+rVV10": -0.53, "HSE06-D3(BJ)": -0.63, "rev-vdW-DF2": -0.47, "RPBE": -0.05}, {"member": "SiMeCl₃", "note": "Its own record lists a doubt.", "r²SCAN+rVV10": -0.49, "CCSD(T) on a cluster": -0.66, "HSE06-D3(BJ)": -0.56, "rev-vdW-DF2": -0.43, "RPBE": -0.09, "ωB97M-V on a cluster": -0.61}, {"member": "Si₂Cl₆", "note": "In RPBE another of its products lies lower.", "r²SCAN+rVV10": -0.64, "HSE06-D3(BJ)": -0.76, "rev-vdW-DF2": -0.56, "RPBE": 0.13}], "agreement": {"margin": 0.03, "all methods but RPBE and CCSD(T) on a cluster and ωB97M-V on a cluster": {"on_each_member's_sign": {"agree": 3, "disagree": 0}, "on_each_pair's_order": {"agree": 3, "disagree": 0}}, "all methods": {"on_each_member's_sign": {"agree": 2, "disagree": 1}, "on_each_pair's_order": {"agree": 0, "disagree": 3}}, "HSE06-D3(BJ) against r²SCAN+rVV10": {"on_each_member's_sign": {"agree": 3, "disagree": 0}, "on_each_pair's_order": {"agree": 3, "disagree": 0}, "mean_difference": -0.0967, "mean_absolute_difference_as_percent_of_the_mean_size": 17.5, "mean_absolute_difference_in_changes_between_members_as_percent_of_their_mean_size": 33.3}, "rev-vdW-DF2 against r²SCAN+rVV10": {"on_each_member's_sign": {"agree": 3, "disagree": 0}, "on_each_pair's_order": {"agree": 3, "disagree": 0}, "mean_difference": 0.0667, "mean_absolute_difference_as_percent_of_the_mean_size": 12.0, "mean_absolute_difference_in_changes_between_members_as_percent_of_their_mean_size": 13.3}, "RPBE against r²SCAN+rVV10": {"on_each_member's_sign": {"agree": 2, "disagree": 1}, "on_each_pair's_order": {"agree": 0, "disagree": 3}, "mean_difference": 0.55, "mean_absolute_difference_as_percent_of_the_mean_size": 99.4, "mean_absolute_difference_in_changes_between_members_as_percent_of_their_mean_size": 246.7}}}]}